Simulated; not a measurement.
{"formula": "Ni6AsP", "space_group": "Amm2", "property": "band gap", "method": {"name": "HSE06, without phonons or spin–orbit coupling", "program": "dft", "known_error": "In our tests HSE06 closed several narrow gaps, of up to 0.3 eV, and an optical one of 0.75 eV. A zero can also be false where the real crystal has a lower symmetry."}, "structure": {"cell": {"a": 3.519, "b": 6.431, "c": 7.829}, "sites": [["Ni", "2a", 0, 0, 0], ["Ni", "2b", 0.5, 0, 0.2171], ["Ni", "4d", 0, 0.1961, 0.7208], ["Ni", "4e", 0.5, 0.2231, 0.4883], ["As", "2a", 0, 0, 0.4153], ["P", "2b", 0.5, 0, 0.8159]], "relaxed_in": "r²SCAN", "starting_structure": "a calculated one from the Alexandria database"}, "values": {"band_gap_eV": 0.0}, "ground_state": {"method": "r²SCAN", "program": "dft", "energy_above_hull_meV_per_atom": 76, "band_gap_eV": 0.0, "magnetic_order": "none"}, "run_times": {"this_property": ["HSE06 single point with band energies (8 atoms, 216 k-points, bands at 9 k-points): 42 s on 16 vCPUs (AMD EPYC)."]}}